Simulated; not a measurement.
{"formula": "C7H11ClCuN2O", "space_group": "P-1", "property": "Bader charges", "method": {"name": "r²SCAN+rVV10, with Bader's analysis of the density", "program": "our DFT code", "known_error": "In our tests on over 100 crystals, our DFT code's and VASP's mean charges of an element differed by 0.01 e in the median, and by about 0.3 e at most, in perchlorates, where our DFT code's match a calculation with all the electrons."}, "notes": ["Sites are numbered by element in the order of the structure's list, and are given only where an element's atoms differ by 0.05 e or more.", "A Bader charge is not an oxidation state: in a salt it's usually smaller, and in an alloy it also counts how the atoms share the space.", "Our own script averages the atoms' charges, and gives any maximum of the density on a bond between two like atoms of a non-metal or metalloid to those atoms.", "The remaining notes are on the crystal's structure and ground state.", "r²SCAN binds monovalent Cu in oxides too weakly against divalent Cu and the metal, by about 0.1 eV for each Cu atom in our test against measurement. So it makes Cu₂O unstable against CuO and Cu, though the real one is stable. r²SCAN binds monovalent Cu in halides too weakly against divalent Cu and the metal, by 0.3 to 0.5 eV for each Cu atom in our tests against measurement. So it makes the real CuCl, CuBr and CuI unstable, and halides with less Cu too stable.", "Without a U, the gap in r²SCAN+rVV10 of a compound with moments on an open d shell can be several times too narrow.", "r²SCAN+rVV10 can choose the wrong magnetic order, or give one to a crystal that really has none."], "values": {"mean_charges_e": {"N": -0.84, "H": 0.06, "Cu": 1.09, "C": 0.25, "O": -1.13, "Cl": -0.64}, "charges_of_unlike_sites_e": {"N1": -0.8, "N2": -0.88, "H1": 0.06, "H2": 0.03, "H3": 0.03, "H4": 0.08, "H5": 0.05, "H6": 0.07, "H7": 0.09, "H8": 0.06, "H9": 0.03, "H10": 0.09, "H11": 0.02, "C1": 0.5, "C2": -0.03, "C3": 0.0, "C4": 0.53, "C5": 0.44, "C6": -0.02, "C7": 0.33}, "mean_basin_volumes_Å3": {"N": 10.7, "H": 6.2, "Cu": 13.6, "C": 9.2, "O": 12.7, "Cl": 30.9}}, "structure": {"cell": {"a": 4.147, "b": 8.169, "c": 12.891, "alpha": 81.28, "beta": 87.98, "gamma": 80.08}, "sites": [["N", "2i", 0.1153, 0.3752, 0.2385], ["N", "2i", 0.3096, 0.2227, 0.2394], ["H", "2i", 0.0065, 0.1801, 0.4749], ["H", "2i", 0.1287, 0.0996, 0.0668], ["H", "2i", 0.1433, 0.3971, 0.6022], ["H", "2i", 0.3982, 0.409, 0.7064], ["H", "2i", 0.2534, 0.048, 0.6562], ["H", "2i", 0.3302, 0.7245, 0.8705], ["H", "2i", 0.3564, 0.941, 0.8342], ["H", "2i", 0.458, 0.1612, 0.987], ["H", "2i", 0.4462, 0.9033, 0.4391], ["H", "2i", 0.4098, 0.8699, 0.3074], ["H", "2i", 0.4452, 0.5286, 0.5818], ["Cu", "2i", 0.0499, 0.536, 0.1101], ["C", "2i", 0.0298, 0.6261, 0.6668], ["C", "2i", 0.0788, 0.2195, 0.3951], ["C", "2i", 0.2674, 0.482, 0.6381], ["C", "2i", 0.2916, 0.1932, 0.0516], ["C", "2i", 0.2955, 0.1257, 0.3334], ["C", "2i", 0.4845, 0.9535, 0.3572], ["C", "2i", 0.5019, 0.1851, 0.147], ["O", "2i", 0.1127, 0.3564, 0.0248], ["Cl", "2i", 0.0852, 0.7696, 0.1722]], "relaxed_in": "r²SCAN+rVV10", "starting_structure": "a measured one from the Crystallography Open Database"}, "ground_state": {"method": "r²SCAN+rVV10", "program": "our DFT code", "energy_above_hull_meV_per_atom": 212, "magnetic_order": "antiferromagnetic"}, "notes_on_the_results": {"notes": ["The remaining notes are on the crystal's structure and ground state.", "Its volume ends 7% smaller than in the measured structure from which it began. The calculation leaves out thermal and zero-point expansion."]}, "run_times": {"this_property": ["Our DFT code, r²SCAN+rVV10 single point with Bader charges (46 atoms, 108 k-points, spin-polarised): 3.2 min on 16 vCPUs (AMD EPYC)."]}}